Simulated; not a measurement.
{"material": "rutile TiO₂ with 4 V for Ti and 1 Ti vacancy in 12 formula units, in the lowest arrangement found, stress-free", "wanted": "its permittivity, soft modes and gap, as a capacitor's dielectric", "series": ["rutile TiO₂ with 4 M for Ti and 1 Ti vacancy in 12 formula units, in the lowest arrangement found, stress-free: M changes", "rutile TiO₂ with n times 4 V for Ti and 1 Ti vacancy, in the lowest arrangement found, stress-free: the share changes"], "method": "Plane-wave PAW DFT in VASP 6.6.1 (a patched build, r10 and r13), at 0 K and without spin, in a neutral periodic cell, Ti₇V₄O₂₄. It has a cutoff of 600 eV, mostly the GW potentials, a correction for Pulay stress, and 8 k-points, moved a quarter of a step off Γ. The learned potential PET-MAD relaxed all 174 distinct arrangements of the added and missing atoms. It then searched for distortions from 222 shaken starts, and PBEsol relaxed its lowest 6 minima and went on from the lowest. The arrangements had two searches, of which the second and longer favoured symmetric ones, and replaced the first only if PBEsol put it 3 meV per formula unit lower. As the cell repeats, its added V atoms form endless sheets of sites under 4.7 Å apart. Each functional relaxed the atoms and the lattice itself, and went on downhill wherever a vibration at Γ was unstable, alone or with a strain, whose stiffness was taken from the learned potential. So only distortions with this cell's period were tried. PBEsol then relaxed the cell again from each minimum of a later search that had been lower, though by under 3 meV per formula unit. Its lowest may have another arrangement of the atoms, and the other functionals went on from that one. In r²SCAN+rVV10 the earlier arrangement stayed lower, and was kept. Since the functionals then had different forms of the rutile cell, r²SCAN+rVV10, PBEsol and the LDA each relaxed another functional's form too. That gave no minimum of this phase over 0.5 meV per formula unit below the one that each functional already had, which may be such a form itself. Force constants are by central differences: along all 102 directions in PBEsol, and along the soft and polar ones (17 in r²SCAN+rVV10 and 24 in the LDA) in the others, with PBEsol's between the rest. Optical permittivities and Born charges are by perturbation theory, which VASP doesn't have for meta-GGAs. So each permittivity that is labelled r²SCAN+rVV10 has that functional's structure and forces, but PBEsol's optical part and Born charges on that structure. For fields of 1 MV/cm, the atoms are relaxed at fixed strain under the field's forces on their zero-field Born charges, with the symmetry that the field leaves. Gaps are on a finer mesh through Γ. A hybrid's is for the r²SCAN+rVV10 structure, as PBEsol's gap there plus the hybrid's change from it on a coarse mesh. The dielectric-dependent hybrid is PBE0 with its share of exact exchange set to 1 over PBEsol's mean optical permittivity there.", "definitions": "Permittivities are relative and at fixed strain, for one domain with classical ions at 0 K, and have no part from moving walls, hopping defects or carriers. a, b and c are the conventional axes of the ideal rutile structure, as this cell deforms them. Where it shears them, values along a, b and c are along the three perpendicular directions that lie nearest to them. A mean is a third of the trace. A numerical range is for every force constant being 0.1 eV/Å² stiffer or softer, and a permittivity is given as over a value where a direction that carries a dipole is too flat to resolve. The permittivity between two fields is the change in electric displacement over the change in field, each applied to the relaxed cell. An axis's soft mode is the lowest transverse vibration that gives at least a tenth of the ions' permittivity along it, or else the one that gives most. Where several give about a tenth, a slight change in the forces can change which that is. A negative frequency is an imaginary one. A polar distortion is one that allows a polarisation which the ions on their ideal sites wouldn't, and may be only a dopant's off-centring. Shifts are from the nearest ideal sites, less the anions' mean shift. Their polarisation has no part from the electrons, and includes that of the atoms that move around a dopant or vacancy, which isn't ferroelectricity. Space groups hold within 0.012 Å, and coordinations are Hoppe's effective ones. A cell's framework is the bonds of the cations on Ti's sites, up to 1.3 times each one's mean length. The cell counts as its phase while it keeps most of the ideal framework's bonds, gains few others, and keeps roughly its shape, so it may be tilted, distorted, or rebuilt around a dopant.", "known_errors": ["Against measurements, where the first method is judged by marks that were set beforehand. In these checks alone, a cell with any polar distortion counts as having a 1/ε of 0, since none of the measured crystals is ferroelectric.", "1/ε of rutile, anatase, SnO₂ and GeO₂ at room temperature, in r²SCAN+rVV10, PBEsol and the LDA: 7 values are off by a mean 27%, 31% and 21%, or with signs −23%, −31% and −19% (mark 20%). That misses.", "1/ε of rutile, titanates and BaZrO₃ under 50 K, in r²SCAN+rVV10, PBEsol and the LDA: 6 values are off by a mean 32%, 49% and 31%, or with signs −27%, −49% and −2.7% (mark 20%). That misses.", "1/ε between undoped oxides or their axes, in r²SCAN+rVV10, PBEsol and the LDA: 20 changes are off by 23%, 24% and 26% of their mean size (mark 50%); the sign is right in 20, 20 and 20 of 20 (mark 80%). That passes. Scored again afterwards, with each polar cell's own permittivity: 20 changes are off by 24%, 26% and 26% of their mean size; the sign is right in 20, 19 and 20 of 20.", "1/ε with doping or alloying, in rutile, perovskites and MgO, where Al in rutile has only a sign, in r²SCAN+rVV10, PBEsol and the LDA: 7 changes are off by 132%, 122% and 136% of their mean size (mark 50%); the sign is right in 8, 5 and 7 of 10 (mark 80%). That misses. Scored again afterwards, with each polar cell's own permittivity: 7 changes are off by 62%, 72% and 63% of their mean size; the sign is right in 8, 6 and 7 of 10.", "SrTiO₃'s permittivity between ±1 MV/cm at room temperature, from a fit that is probably extrapolated, and which of two directions in rutile a field lowers more, in r²SCAN+rVV10, PBEsol and the LDA: 1 value is off by 39%, 54% and 17%, or with signs 39%, 54% and 17% (mark 30%); the sign is right in 1, 1 and 1 of 1 (mark 100%). That misses.", "Undoped oxides' soft modes at room temperature, in r²SCAN+rVV10, PBEsol and the LDA: 11 values are off by a mean 17%, 27% and 15%, or with signs −14%, −27% and −9% (mark 15%). That misses.", "Undoped oxides' lattice constants at room temperature, in r²SCAN+rVV10, PBEsol and the LDA: 12 values are off by a mean 0.2%, 0.3% and 1.2%, or with signs −0.2%, −0.3% and −1.2% (mark 0.5%). That passes.", "Undoped oxides' optical permittivity, which for the first method is PBEsol's on its structure, in r²SCAN+rVV10, PBEsol and the LDA: 7 values are off by a mean 15%, 16% and 15%, or with signs 15%, 16% and 15% (mark 10%). That misses.", "Undoped oxides' gaps, mostly optical ones, in HSE06, the dielectric-dependent hybrid, r²SCAN+rVV10, PBEsol and the LDA: 18 values are off by a mean 8%, 6%, 29%, 42% and 40%, or with signs −2.6%, 3.0%, −29%, −42% and −40% (mark 10%); 11 changes are off by 38%, 20%, 38%, 48% and 43% of their mean size (mark 50%); the sign is right in 10, 11, 10, 9 and 10 of 11 (mark 80%). That passes.", "Undoped rutile TiO₂ is much too soft here. Its permittivity in r²SCAN+rVV10 is about 270 along a and 440 along c, against a measured 90 and 167 at room temperature, and 115 and 251 at 4 K (Samara and Peercy). So it probably turns polar too readily with strain or dopants. In PBEsol even the stress-free crystal distorts, by its vibration at (½, ½, ¼), which the real one doesn't.", "A ferroelectric cell's permittivity is that of one frozen domain. So a dopant or strain that makes it more polar can lower it here, and yet raise it at room temperature, by bringing the Curie point nearer. No such permittivity has a check against measurements.", "A finer k-mesh moved a soft mode's force constant by up to 0.1 eV/Å² in rutile, anatase and SrTiO₃, which is about 3% of a permittivity of 100, and 30% of one of 1,000. Equivalent axes can differ by as much. Four cases were repeated whole on finer meshes, which moved their gaps by under 1%.", "In the first 63 repeats in Quantum ESPRESSO, with other potentials, PBEsol's 1/ε differed by a median 3%. Soft crystals differed more: KTaO₃'s permittivity was about 330 here and 2,500 there, and BaO's 109 and 75.", "A doped cell is one arrangement, and not an average over them. So the arrangement, and the cell's shape, can decide the sign of a change, and of a trend with the share.", "The learned potential slightly favours polar forms. Of the first 135 cells that were searched again from another seed, two ended lower, by 1 and 4 meV per formula unit. "], "doubts": ["Some of these results are doubtful; see the notes after them."], "static_permittivity_along_a_b_c": {"r²SCAN+rVV10": [97.9, 107, 135], "PBEsol": [83.2, 97.7, 140], "LDA": [86.2, 96.8, 125]}, "mean_static_permittivity": {"r²SCAN+rVV10": 113, "PBEsol": 107, "LDA": 103}, "principal_static_permittivities": {"r²SCAN+rVV10": [88.8, 100, 151], "PBEsol": [70.9, 101, 149], "LDA": [83.8, 88.6, 136]}, "optical_permittivity_along_a_b_c": {"PBEsol on the r²SCAN+rVV10 structure": [7.11, 7.15, 8.0], "PBEsol": [7.12, 7.1, 8.22], "LDA": [7.46, 7.41, 8.46]}, "along each form's most polarisable axis (c in r²SCAN+rVV10; c in PBEsol and the LDA, by PBEsol's values)": {"static_permittivity's_numerical_range": {"r²SCAN+rVV10": [127, 145], "PBEsol": [133, 149], "LDA": [120, 133]}, "permittivity_between_fields_of_±1_MV_per_cm": {"r²SCAN+rVV10": 127, "PBEsol": 141, "LDA": 122}, "polarisation_gained_in_each_field_uC_per_cm2": {"r²SCAN+rVV10": [11.72, 10.68], "PBEsol": [13.14, 11.69], "LDA": [10.58, 10.8]}, "energy_stored_in_each_field_J_per_cm3": {"r²SCAN+rVV10": [5.64, 5.2], "PBEsol": [6.66, 5.78], "LDA": [5.2, 5.36]}}, "soft_mode_along_a_b_c_per_cm": {"r²SCAN+rVV10": [60, 60, 60], "PBEsol": [64, 64, 71], "LDA": [54, 54, 116]}, "its_share_of_the_ions'_permittivity": {"r²SCAN+rVV10": [0.14, 0.14, 0.2], "PBEsol": [0.16, 0.27, 0.14], "LDA": [0.17, 0.27, 0.16]}, "the_cell's_lowest_and_highest_optical_vibration_per_cm": {"PBEsol": [64, 968]}, "gap_eV": {"r²SCAN+rVV10": 1.6, "PBEsol": 1.58, "LDA": 1.44, "HSE06": 2.81, "dielectric-dependent hybrid": 2.51}, "dielectric-dependent_hybrid's_share_of_exact_exchange": 0.135, "space_group": {"r²SCAN+rVV10": "P1, with a polar distortion", "PBEsol": "P1, with a polar distortion", "LDA": "P1, with a polar distortion"}, "a_b_c_A": {"r²SCAN+rVV10": [4.575, 4.58, 2.913], "PBEsol": [4.594, 4.596, 2.912], "LDA": [4.541, 4.544, 2.889]}, "angles_deg": {"r²SCAN+rVV10": [90.1, 89.9, 90.7], "PBEsol": [90.0, 89.9, 89.9], "LDA": [90.0, 90.0, 89.8]}, "volume_per_formula_unit_A3": {"r²SCAN+rVV10": 30.51, "PBEsol": 30.74, "LDA": 29.81}, "mean_polar_shift_of_Ti_along_a_b_c_A": {"r²SCAN+rVV10": [-0.002, -0.013, 0.051], "PBEsol": [0.013, 0.066, 0.037], "LDA": [0.009, 0.057, 0.032]}, "polarisation_of_the_ions'_shifts_by_formal_charges_uC_per_cm2": {"r²SCAN+rVV10": 19.7, "PBEsol": 23.2, "LDA": 21.3}, "what_explains_them_in_r²SCAN+rVV10": {"by_element": {"Ti": {"mean_bond_A": 1.942, "shortest_bond_A": 1.769, "coordination": 5.7, "largest_shift_A": 0.26, "mean_PBEsol_born_charge_along_a_b_c_e": [5.94, 6.02, 7.3]}, "V": {"mean_bond_A": 1.762, "shortest_bond_A": 1.609, "coordination": 3.9, "largest_shift_A": 0.35, "mean_PBEsol_born_charge_along_a_b_c_e": [5.74, 5.79, 5.97]}, "O": {"largest_shift_A": 0.23, "mean_PBEsol_born_charge_along_a_b_c_e": [-2.69, -2.72, -3.12]}}, "framework's_bonds": {"ideal": 66, "lost": 1, "new": 0}, "valence_edge": {"over_the_mean_potential_at_the_oxygen_cores_eV": 122.94, "elements'_shares": {"O": 0.96}}, "conduction_edge": {"over_the_mean_potential_at_the_oxygen_cores_eV": 124.55, "elements'_shares": {"V": 0.72, "Ti": 0.18, "O": 0.1}}}, "changes": {"from": "rutile TiO₂, stress-free", "1000 over the mean static permittivity": {"r²SCAN+rVV10": 5.7, "PBEsol": 7.2, "LDA": 5.6, "methods_agree_on_the_sign": "yes"}, "the permittivity between fields of ±1 MV/cm along the most polarisable axis": {"r²SCAN+rVV10": -177.0, "PBEsol": -274.0, "LDA": -150.0, "methods_agree_on_the_sign": "yes"}, "the gap, in eV": {"r²SCAN+rVV10": -0.61, "PBEsol": -0.29, "LDA": -0.4, "HSE06": -0.59, "dielectric-dependent hybrid": -0.49, "methods_agree_on_the_sign": "yes"}}, "r²SCAN+rVV10_structure": {"cell_A": [[4.547, 4.552, -0.002], [4.603, -4.608, 0.007], [-0.006, 0.009, -8.738]], "fractional_positions": {"Ti": "0.0066 0.5028 0.8215; 0.9761 0.5026 0.1596; 0.4951 0.9754 0.8323; 0.9954 0.9975 0.6667; 0.4975 0.0423 0.4989; 0.0067 0.9960 0.3321; 0.0052 0.0066 0.0001", "V": "0.0244 0.4923 0.4746; 0.5091 0.9500 0.1676; 0.5172 0.5311 0.6452; 0.4869 0.4531 0.0052", "O": "0.0019 0.1990 0.8379; 0.9983 0.8075 0.8335; 0.1952 0.5055 0.6631; 0.0049 0.2022 0.4994; 0.0026 0.8052 0.5003; 0.1999 0.5007 0.3404; 0.9970 0.1988 0.1682; 0.9973 0.8041 0.1703; 0.1944 0.5051 0.0037; 0.4928 0.2999 0.8467; 0.3026 0.0061 0.6692; 0.6965 0.0100 0.6701; 0.4960 0.3124 0.5215; 0.3087 0.0016 0.3264; 0.6912 0.0021 0.3272; 0.4954 0.2930 0.1450; 0.3045 0.9888 0.0086; 0.6925 0.9912 0.0080; 0.4933 0.6906 0.8262; 0.5053 0.7140 0.5210; 0.5017 0.7017 0.1573; 0.7949 0.5029 0.6714; 0.8206 0.5029 0.3475; 0.7920 0.5048 0.0002"}}, "notes_on_the_results": {"doubts": ["The rutile cell ends in another form in r²SCAN+rVV10 than in PBEsol and the LDA, so their values are for different structures, in which some distances differ by about 1.4 Å or more, even at one volume.", "In r²SCAN+rVV10, PBEsol and the LDA the cell is polar, so its permittivity may be a frozen ferroelectric's, and far from that at room temperature."]}, "run_times": ["a search with the learned potential PET-MAD, 3 runs (35 atoms): 263 to 349 s each on 16 vCPUs (AMD EPYC, Intel Xeon).", "a search with the learned potential PET-MAD, 3 runs (35 atoms): 331 to 660 s each on 32 vCPUs (AMD EPYC).", "PBEsol relaxation in VASP, 24 runs (35 atoms): 215 to 1,246 s each on 32 vCPUs (AMD EPYC, Intel Xeon).", "PBEsol forces on displaced atoms in VASP, 35 runs (35 atoms): 1,344 to 2,709 s each on 32 vCPUs (AMD EPYC, Intel Xeon).", "r²SCAN+rVV10 relaxation in VASP, 7 runs (35 atoms): 688 to 1,655 s each on 32 vCPUs (AMD EPYC, Intel Xeon).", "PBEsol permittivity and Born charges by perturbation theory in VASP, 4 runs (35 atoms): 989 to 2,924 s each on 32 vCPUs (AMD EPYC, Intel Xeon).", "r²SCAN+rVV10 forces on displaced atoms in VASP, 23 runs (35 atoms): 728 to 2,639 s each on 32 vCPUs (AMD EPYC, Intel Xeon).", "LDA relaxation in VASP, 5 runs (35 atoms): 261 to 552 s each on 32 vCPUs (AMD EPYC, Intel Xeon).", "LDA forces on displaced atoms in VASP, 15 runs (35 atoms): 244 to 1,846 s each on 32 vCPUs (AMD EPYC, Intel Xeon).", "r²SCAN+rVV10 relaxation under constant forces in VASP, 4 runs (35 atoms): 970 to 1,430 s each on 32 vCPUs (AMD EPYC, Intel Xeon).", "PBEsol relaxation under constant forces in VASP, 4 runs (35 atoms): 394 to 581 s each on 32 vCPUs (AMD EPYC, Intel Xeon).", "LDA permittivity and Born charges by perturbation theory in VASP, 2 runs (35 atoms): 936 to 2,282 s each on 32 vCPUs (AMD EPYC, Intel Xeon).", "LDA relaxation under constant forces in VASP, 4 runs (35 atoms): 245 to 471 s each on 32 vCPUs (AMD EPYC, Intel Xeon).", "r²SCAN+rVV10 levels on a fine mesh in VASP (35 atoms): 828 s on 32 vCPUs (AMD EPYC).", "PBEsol levels on a fine mesh in VASP, 5 runs (35 atoms): 385 to 600 s each on 32 vCPUs (AMD EPYC, Intel Xeon).", "LDA levels on a fine mesh in VASP (35 atoms): 470 s on 32 vCPUs (Intel Xeon).", "HSE06 single point in VASP, 4 runs (35 atoms): 796 to 1,952 s each on 32 vCPUs (AMD EPYC, Intel Xeon).", "dielectric-dependent hybrid single point in VASP (35 atoms): 1,182 s on 32 vCPUs (Intel Xeon)."]}